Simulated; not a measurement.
{"what": "The least recoil energy that knocks Ru off a surface, as in sputtering and in the ion step of plasma atomic layer etching", "surface": "Ru(0001), with a full layer of H in fcc hollows", "kick": "It's given to the Ru atom, along the outward normal.", "series": "Other records change the material, its ending, the modifier, its coverage, the kicked atoms or the angle.", "method": "Born–Oppenheimer molecular dynamics in plane-wave PAW DFT, with r²SCAN in VASP, a cutoff of 400 eV and no dipole correction. It has a shifted 2×2 mesh, Gaussian smearing of 0.2 eV, whose free energy it follows, and the PAW files H and Ru.", "search": "The kicked atoms are given one common velocity, and the rest start still, at 0 K. Velocity Verlet moves them on VASP's forces, with no thermostat and a time step that keeps each move under about 0.1 Å. As bonds stretch, the electrons are solved again from spin-polarised starts, and a lower state is taken. A trial near the threshold then goes back to about where that state became the lower. The energy that it still gains is added to the outward motion of the kicked atoms and their ligands. A trial ends once the leading atom has turned back, or has come clear, with whatever it carries, by 2.5 Å more than the covalent radii's sum and at least 4 Å, or by 0.8 Å less once it's over the whole slab and pulled by under 0.2 eV/Å. One that does neither in 1.6 ps or 700 steps, or that nears the slab's next image, counts as not leaving. One that is clear counts as leaving if it has energy to spare. That is its kinetic energy along the normal, less the binding that remains and the numerical drift of the total energy, of which a hot molecule, or one with atoms that weren't kicked, is charged only its rise's share. The binding comes from the slab and the fragment calculated apart, each neutral and as it stands. Kicks are tried until one that takes it off and one that doesn't lie within 6%. That assumes that a stronger kick never does less, which can fail where the atom runs into others or can take them with it. Where that seemed likely, a weaker kick was tried too.", "limits": "This is one site and one direction, and counts only the first flight. What leaves is taken to be neutral, and the electrons stay in their lowest state that was found. Their total spin is free to change, which a real flight may be too quick for, and would then cost more. There are no vibrations, which would spread the threshold, and no spin–orbit coupling, which would lower it for a heavy open-shell atom. It isn't the ion energy at which sputtering begins, since an ion passes on only part of its energy, and that has to be turned outwards.", "check_against_measurements": "Three thresholds in r²SCAN were checked against electron-beam damage. A threshold's largest part is the energy to free an atom, which was checked by 24 elements' cohesive energies, without zero-point or spin–orbit terms. In r²SCAN those are a mean of 0.36 eV (6%) off, and the differences between elements 0.51 eV (25%), of which 94% have the right sign. The three thresholds meet the marks that were set beforehand, but those differences miss theirs, of 20%, so a comparison between elemental solids is rough. Ru's own cohesive energy is 6.36 eV, 5.7% under the measured one (Kittel, 2005). Its bonds to other elements weren't checked.", "slab": "Ru₆₄H₁₆, over 101 Å². The slab was cut from the bulk crystal, with 4 atomic layers. The lowest 2 are held at the bulk's places. Its lattice is r²SCAN+rVV10's, from our DFT code. Its free atoms were relaxed in r²SCAN in VASP, to a largest force of 0.04 eV/Å.", "threshold_in_r²SCAN": {"eV": 8.38, "between_eV": [8.189, 8.639], "found": "where the spare energy vanishes, by interpolation", "the_Ru_leaves_just_above_it_as": "Ru", "ratio_to_the_frozen_removal_energy": 1.02}, "the_kicked_atoms": {"about": "In r²SCAN, before the kick. Bonds are judged by distance, up to 1.25 times the covalent radii's sum, but none is counted between a compound's cations, and only one for an H on a non-metal. Bader's charges scatter by about 0.1 e between like atoms.", "kicked_mass_Da": 101.1, "depth_of_the_Ru_under_the_highest_atom_Å": 1.04, "bonds_to_the_rest_Å": {"Ru–Ru": [2.62, 2.62, 2.62, 2.7, 2.7, 2.7, 2.7, 2.7, 2.7], "Ru–H": [1.87, 1.87, 1.87]}, "in_the_way": "Going straight, a kicked Ru would pass 1.56 Å from H 67. They're 1.87 Å apart at rest, and their covalent radii sum to 1.77. So it probably has to squeeze past, and the threshold may not be a measure of its bonds alone.", "Bader_charges_e": {"the_kicked_Ru": 0.18, "mean_of_the_atoms_that_hold_it": {"H": -0.21, "Ru": 0.13}}}, "frozen_removal_energy": {"about": "The energy to take the kicked atoms far away with every atom frozen, theirs and the slab's, as single points on the r²SCAN structure. The slab and the free atoms are each neutral, and each the lowest that a few starting spins led to. The other methods start from r²SCAN's electronic states, and only rVV10 has long-range dispersion. Nothing relaxes, so it's more than a desorption energy.", "eV": {"r²SCAN": 8.23, "r²SCAN+rVV10": 8.65, "PBEsol": 9.98, "RPBE": 7.61}, "the_methods": "agree that it costs energy", "spread_eV": 2.38, "spread_%_of_r²SCAN's": 28.9, "moments_in_r²SCAN_μB": {"free Ru": 4, "the slab that is left": 0.0}}, "trials_in_r²SCAN": [{"kick_eV": 8.189, "outcome": "Ru comes clear, but would fall back", "after_fs": 324, "steps_calculated": 155, "highest_rise_Å": 4.3, "kinetic_energy_along_the_normal_eV": 0.04, "binding_that_remains_eV": 0.22, "spare_eV": -0.19, "gained_by_changes_of_spin_state_eV": 0.03, "drift_of_the_total_energy_%_of_the_kick": 0.0}, {"kick_eV": 8.639, "outcome": "Ru leaves", "after_fs": 212, "steps_calculated": 98, "highest_rise_Å": 4.27, "kinetic_energy_along_the_normal_eV": 0.45, "binding_that_remains_eV": 0.22, "spare_eV": 0.26, "gained_by_changes_of_spin_state_eV": 0.03, "drift_of_the_total_energy_%_of_the_kick": -0.3}, {"kick_eV": 11.83, "outcome": "Ru leaves", "after_fs": 122, "steps_calculated": 57, "highest_rise_Å": 4.25, "kinetic_energy_along_the_normal_eV": 3.77, "binding_that_remains_eV": 0.26, "spare_eV": 3.49, "gained_by_changes_of_spin_state_eV": 0.06, "drift_of_the_total_energy_%_of_the_kick": 0.2}], "the_slowest_flight_that_left": {"about": "In r²SCAN, after the kick of 8.639 eV. The rise, the kinetic energy and the pull are along the normal, for the centre of mass of the kicked atoms with any ligands that hung on them, less any that have broken away. Their moment is that within the PAW spheres, which hold only part of it.", "columns": ["fs", "rise_Å", "kinetic_energy_eV", "the_cell's_potential_energy_eV", "pull_back_eV_per_Å", "moment_μB"], "rows": [[13.99, 0.55, 7.5, 1.01, 2.92, 0.0], [27.19, 1.03, 6.43, 2.14, 2.35, 1.78], [42.59, 1.55, 5.21, 3.32, 2.4, 2.34], [57.99, 2.01, 4.16, 4.31, 2.54, 2.09], [77.79, 2.51, 2.72, 5.74, 2.78, 2.5], [104.19, 3.03, 1.46, 7.07, 1.88, 2.84], [139.39, 3.52, 0.76, 7.68, 0.91, 3.15], [185.59, 4.02, 0.52, 7.74, 0.29, 3.37]], "hardest_pull_eV_per_Å": 3.07, "at_a_rise_of_Å": 2.24, "as_Ru_comes_clear": {"angle_from_the_normal_deg": 1, "kinetic_energy_of_its_sideways_motion_eV": 0.0, "kinetic_energy_of_the_slab_eV": 0.21, "largest_move_of_an_atom_of_the_slab_Å": 0.26}}, "least_energy_of_a_particle_that_could_give_the_kick": {"about": "By the kinematics of one elastic head-on collision, from the r²SCAN threshold. They hold only for one direct hit from behind the atom, as by an electron that has crossed a thin foil, and aren't thresholds for a plasma's ions.", "an_ion_eV": {"He": 57.2, "Ne": 15.1, "Ar": 10.3, "Kr": 8.45, "Xe": 8.52}, "an_electron_keV": 299.0}, "tests_of_the_method": {"The frozen removal energy in r²SCAN on a shifted 3×3 mesh": {"eV": 8.25, "difference_eV": 0.02, "difference_%": 0.3}}, "structure": {"about": "In Å, with atoms counted from 0.", "cell": [[10.788, 0.0, 0.0], [-5.394, 9.343, 0.0], [0.0, 0.0, 21.4]], "symbols": ["Ru", "Ru", "Ru", "Ru", "Ru", "Ru", "Ru", "Ru", "Ru", "Ru", "Ru", "Ru", "Ru", "Ru", "Ru", "Ru", "Ru", "Ru", "Ru", "Ru", "Ru", "Ru", "Ru", "Ru", "Ru", "Ru", "Ru", "Ru", "Ru", "Ru", "Ru", "Ru", "Ru", "Ru", "Ru", "Ru", "Ru", "Ru", "Ru", "Ru", "Ru", "Ru", "Ru", "Ru", "Ru", "Ru", "Ru", "Ru", "Ru", "Ru", "Ru", "Ru", "Ru", "Ru", "Ru", "Ru", "Ru", "Ru", "Ru", "Ru", "Ru", "Ru", "Ru", "Ru", "H", "H", "H", "H", "H", "H", "H", "H", "H", "H", "H", "H", "H", "H", "H", "H"], "positions": [[0.0, 1.557, 2.0], [-1.348, 3.893, 2.0], [-2.697, 6.228, 2.0], [-4.045, 8.564, 2.0], [2.697, 1.557, 2.0], [1.348, 3.893, 2.0], [0.0, 6.228, 2.0], [-1.348, 8.564, 2.0], [5.394, 1.557, 2.0], [4.045, 3.893, 2.0], [2.697, 6.228, 2.0], [1.348, 8.564, 2.0], [8.091, 1.557, 2.0], [6.743, 3.893, 2.0], [5.394, 6.228, 2.0], [4.045, 8.564, 2.0], [1.348, 0.779, 4.126], [0.0, 3.114, 4.126], [-1.348, 5.45, 4.126], [-2.697, 7.786, 4.126], [4.045, 0.779, 4.126], [2.697, 3.114, 4.126], [1.348, 5.45, 4.126], [0.0, 7.786, 4.126], [6.743, 0.779, 4.126], [5.394, 3.114, 4.126], [4.045, 5.45, 4.126], [2.697, 7.786, 4.126], [9.44, 0.779, 4.126], [8.091, 3.114, 4.126], [6.743, 5.45, 4.126], [5.394, 7.786, 4.126], [-0.001, 1.559, 6.236], [-1.351, 3.894, 6.236], [-2.698, 6.23, 6.237], [-4.048, 8.566, 6.236], [2.695, 1.559, 6.236], [1.347, 3.893, 6.237], [-0.002, 6.23, 6.236], [-1.35, 8.565, 6.237], [5.393, 1.559, 6.236], [4.043, 3.894, 6.236], [2.696, 6.23, 6.236], [1.346, 8.566, 6.236], [8.089, 1.559, 6.236], [6.741, 3.893, 6.236], [5.391, 6.23, 6.236], [4.044, 8.565, 6.236], [1.346, 0.779, 8.344], [-0.002, 3.116, 8.342], [-1.35, 5.451, 8.344], [-2.7, 7.787, 8.343], [4.043, 0.78, 8.344], [2.696, 3.116, 8.344], [1.346, 5.452, 8.345], [-0.001, 7.787, 8.345], [6.74, 0.78, 8.344], [5.392, 3.116, 8.342], [4.043, 5.451, 8.344], [2.694, 7.787, 8.343], [9.438, 0.78, 8.344], [8.09, 3.116, 8.344], [6.74, 5.451, 8.344], [5.393, 7.787, 8.344], [9.437, 2.337, 9.378], [8.089, 4.673, 9.377], [-4.047, 7.007, 9.378], [10.786, 0.001, 9.379], [1.348, 2.337, 9.377], [-0.002, 4.672, 9.378], [-1.352, 7.009, 9.378], [2.697, 0.002, 9.378], [4.045, 2.337, 9.378], [2.696, 4.672, 9.379], [1.348, 7.009, 9.38], [5.391, 0.003, 9.378], [6.741, 2.338, 9.377], [5.392, 4.671, 9.378], [4.045, 7.009, 9.378], [8.089, 0.002, 9.378]], "held_atoms": [0, 1, 2, 3, 4, 5, 6, 7, 8, 9, 10, 11, 12, 13, 14, 15, 16, 17, 18, 19, 20, 21, 22, 23, 24, 25, 26, 27, 28, 29, 30, 31], "kicked_atoms": [48], "direction_of_the_kick": [0, 0, 1], "moves_of_over_0.2_Å_by_the_end_of_the_trial_at_8.639_eV": {"Ru 48": [0.02, -0.01, 4.27], "H 66": [0.01, 0.2, 0.05], "H 67": [0.0, -0.03, -0.25], "H 68": [0.02, 0.02, -0.26], "H 71": [0.02, -0.02, -0.24]}}, "run_times": ["r²SCAN relaxation in VASP (80 atoms): 1,401 s on 32 vCPUs (AMD EPYC).", "single point in VASP (r²SCAN), 7 runs (79 to 80 atoms): 320 to 1,028 s each on 32 vCPUs (AMD EPYC, Intel Xeon).", "single points of a free atom or molecule in VASP, in several spin states (r²SCAN) (1 atoms): 631 s on 16 vCPUs (AMD EPYC).", "a leg of a r²SCAN trajectory in VASP, 18 runs (80 atoms): 1,565 to 6,742 s each on 32 vCPUs (AMD EPYC, Intel Xeon).", "single points in VASP (r²SCAN, r²SCAN+rVV10, PBEsol, RPBE), 2 runs (79 to 80 atoms): 422 to 558 s each on 32 vCPUs (AMD EPYC, Intel Xeon).", "single points of a free atom or molecule in VASP, in several spin states (r²SCAN, r²SCAN+rVV10, PBEsol, RPBE) (1 atoms): 620 s on 16 vCPUs (AMD EPYC).", "r²SCAN single point in VASP, with Bader's charges by critic2 (80 atoms): 212 s on 32 vCPUs (AMD EPYC)."]}